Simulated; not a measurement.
{"series": "A molecule parts over two of the surface's atoms (the proton's relay: H₂O; the surface: hydroxylated monoclinic HfO₂(-111), with 2.3 terminal OH and 2.3 bridging OH per nm²; the atoms to which its halves are drawn: Hf and OH)", "what_changes": "the etchant", "about": "These values are gathered from the members' own records, and the series may have further members that aren't given here. A pair of members is compared in the methods that have both. The methods disagree on it if two put it in opposite orders, each by more than any stated margin, and it's otherwise too close to tell if one is within that margin. Signs are counted likewise. A percentage is null where the mean size is within the margin. Agreement between methods doesn't show that they're right.", "quantities": [{"quantity": "the adsorption energy, in eV", "methods_and_checks": ["Plane-wave PAW DFT on slabs in the DFT code, with no zero-point terms. A learned potential proposed the structures, r²SCAN+rVV10 converged them, and any other method is a single point on those. This sort of step hasn't been checked against measurements. Where 17 saddles from the same search were set against experiments, mostly for small molecules on silicon and metals, r²SCAN+rVV10's energy from the gas was off by 0.38 eV on average (70% of their mean size), and too low in 16. RPBE has no dispersion term, so can put a state that dispersion binds, as it does a large adsorbed molecule, far too high. The methods' agreement is therefore also counted without it."], "members": [{"member": "HCl", "note": "Its own record lists a doubt.", "HSE06-D3(BJ)": -1.72, "rev-vdW-DF2": -1.57, "RPBE": -0.69, "ωB97M-V": -1.71}, {"member": "HF", "note": "Its own record lists a doubt.", "HSE06-D3(BJ)": -2.1, "rev-vdW-DF2": -2.0, "RPBE": -1.18, "ωB97M-V": -2.09}]}, {"quantity": "the reaction energy, in eV", "methods_and_checks": ["Plane-wave PAW DFT on slabs in the DFT code, with no zero-point terms. A learned potential proposed the structures, r²SCAN+rVV10 converged them, and any other method is a single point on those. This sort of step hasn't been checked against measurements. Where 17 saddles from the same search were set against experiments, mostly for small molecules on silicon and metals, r²SCAN+rVV10's energy from the gas was off by 0.38 eV on average (70% of their mean size), and too low in 16. RPBE has no dispersion term, so can put a state that dispersion binds, as it does a large adsorbed molecule, far too high. The methods' agreement is therefore also counted without it."], "members": [{"member": "HCl", "note": "Its own record lists a doubt. It's to the lowest product found, which is at another bond or site than the path. The path's own is -0.14 eV in r²SCAN+rVV10. The lowest product also has Hf92–O121, Hf106–O122, Hf108–O121 and Hf108–O123 formed, and Hf97–O121 parted, which its energy includes. ", "r²SCAN+rVV10": -0.55, "HSE06-D3(BJ)": -0.55, "rev-vdW-DF2": -0.43, "RPBE": -0.23, "ωB97M-V": -0.7}, {"member": "HF", "note": "Its own record lists a doubt. It's to the lowest product found, which is at another bond or site than the path. The path's own is -0.21 eV in r²SCAN+rVV10.", "r²SCAN+rVV10": -0.56, "HSE06-D3(BJ)": -0.52, "rev-vdW-DF2": -0.52, "RPBE": -0.71, "ωB97M-V": -0.53}], "agreement": {"margin": 0.03, "all methods but RPBE": {"on_each_member's_sign": {"agree": 2, "disagree": 0}, "on_each_pair's_order": {"agree": 0, "disagree": 1}}, "all methods": {"on_each_member's_sign": {"agree": 2, "disagree": 0}, "on_each_pair's_order": {"agree": 0, "disagree": 1}}, "HSE06-D3(BJ) against r²SCAN+rVV10": {"on_each_member's_sign": {"agree": 2, "disagree": 0}, "on_each_pair's_order": {"agree": 0, "disagree": 0, "too_close_to_tell": 1}, "mean_difference": 0.02, "mean_absolute_difference_as_percent_of_the_mean_size": 3.6, "mean_absolute_difference_in_changes_between_members_as_percent_of_their_mean_size": null}, "rev-vdW-DF2 against r²SCAN+rVV10": {"on_each_member's_sign": {"agree": 2, "disagree": 0}, "on_each_pair's_order": {"agree": 0, "disagree": 0, "too_close_to_tell": 1}, "mean_difference": 0.08, "mean_absolute_difference_as_percent_of_the_mean_size": 14.4, "mean_absolute_difference_in_changes_between_members_as_percent_of_their_mean_size": null}, "ωB97M-V against r²SCAN+rVV10": {"on_each_member's_sign": {"agree": 2, "disagree": 0}, "on_each_pair's_order": {"agree": 0, "disagree": 0, "too_close_to_tell": 1}, "mean_difference": -0.06, "mean_absolute_difference_as_percent_of_the_mean_size": 16.2, "mean_absolute_difference_in_changes_between_members_as_percent_of_their_mean_size": null}, "RPBE against r²SCAN+rVV10": {"on_each_member's_sign": {"agree": 2, "disagree": 0}, "on_each_pair's_order": {"agree": 0, "disagree": 0, "too_close_to_tell": 1}, "mean_difference": 0.085, "mean_absolute_difference_as_percent_of_the_mean_size": 42.3, "mean_absolute_difference_in_changes_between_members_as_percent_of_their_mean_size": null}}}]}